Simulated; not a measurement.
{"formula": "La6Sb3Te2Se", "space_group": "C2/m", "property": "orbital make-up of the electronic states", "method": {"name": "r²SCAN+rVV10, with Löwdin's projections of the states", "program": "our DFT code", "known_error": "In our tests on 61 crystals, our DFT code and VASP agreed within 0.05 eV on a centre and 1 point on a share nine times in ten, but another choice of orbitals often changes a share by 10 to 60% of itself, and typically moves a centre by 0.1 eV, or by 0.3 for an early metal's d and 0.7 for a metal's p."}, "notes": ["Our DFT code projects the states on free atoms' orbitals, made orthogonal by Löwdin's method, and our own script averages over energy, so counts and shares are approximate.", "A shell's centre is the mean energy of the middle 80% of its filled states, over all its element's atoms, and its marks are the means around their 10% and 90% points. Its count includes its share of the bonds, so a formally empty shell has one too.", "Energies are from the Fermi level, and states are counted down to −12 eV, or −17 for La 5d, Sb 5s, Sb 5p, Te 5s, Te 5p and Se 4p. A shell may have gaps between its marks, so its centre is a mean and needn't be a level. Weight in a distant band can pull a mark far out, and the centre too.", "Densities of states are of both spins, and are converged to about 5%, except beside narrow peaks and in dips. Those at the Fermi level are averaged over about 0.1 eV, so beside a steep edge they take in its tail.", "The rest of the states lies in shells that aren't named, such as most elements' outer s, or in no orbital, as between the atoms. Most metals' empty p shells aren't projected on, so their neighbours' counts and shares take in part of that weight.", "The d shell of La is wide enough to take in part of the neighbours' states, so its weight in the filled states and at the Fermi level can be too high.", "The f shell of La is empty in the free atom, so its count is mixed in from other states, and its weight in the filled states and at the Fermi level depends much on the projection.", "These states are calculated without spin–orbit coupling, which would split Sb 5p, Se 4p and Te 5p."], "values": {"filled_shells": {"La 5d": {"electrons_per_atom": 2.1, "centre_eV": null, "lower_mark_eV": null, "upper_mark_eV": -0.4}, "La 4f": {"electrons_per_atom": 0.2, "centre_eV": -2.05, "lower_mark_eV": -4.3, "upper_mark_eV": -0.2}, "Sb 5s": {"electrons_per_atom": 1.5, "centre_eV": -9.26, "lower_mark_eV": -9.4, "upper_mark_eV": -9.0}, "Sb 5p": {"electrons_per_atom": 3.7, "centre_eV": -2.42, "lower_mark_eV": -3.3, "upper_mark_eV": -1.9}, "Te 5s": {"electrons_per_atom": 1.6, "centre_eV": -12.1, "lower_mark_eV": -12.2, "upper_mark_eV": -11.9}, "Te 5p": {"electrons_per_atom": 4.4, "centre_eV": -3.89, "lower_mark_eV": -4.6, "upper_mark_eV": -2.8}, "Se 4p": {"electrons_per_atom": 4.6, "centre_eV": -4.23, "lower_mark_eV": -4.7, "upper_mark_eV": -3.3}}, "states_at_the_fermi_level_per_eV_per_atom": 0.41, "mean_states_per_eV_per_atom_in_ranges_from_the_fermi_level": {"−1.5 to 0 eV": 0.17, "−0.3 to 0 eV": 0.38, "0 to 0.3 eV": 0.49, "0 to 1.5 eV": 1.62}, "shares_at_the_fermi_level_percent": {"La 5d": 73, "La 4f": 14, "Sb 5p": 5, "Te 5p": 2, "Se 4p": 1, "the rest": 5}, "states_at_the_fermi_level_per_eV_per_atom_of_its_element": {"La 5d": 0.6, "La 4f": 0.12, "Sb 5s": 0.002, "Sb 5p": 0.08, "Te 5s": 0.003, "Te 5p": 0.061, "Se 4p": 0.048}}, "structure": {"cell": {"a": 19.81, "b": 4.561, "c": 9.09, "beta": 102.96}, "sites": [["La", "4i", 0.1629, 0, 0.5766], ["La", "4i", 0.1646, 0, 0.0882], ["La", "4i", 0.4972, 0, 0.7422], ["Sb", "2a", 0, 0, 0], ["Sb", "4i", 0.3311, 0, 0.665], ["Te", "4i", 0.3341, 0, 0.1668], ["Se", "2c", 0, 0, 0.5]], "relaxed_in": "r²SCAN+rVV10", "starting_structure": "a calculated one from the Alexandria database"}, "ground_state": {"method": "r²SCAN+rVV10", "program": "our DFT code", "energy_above_hull_meV_per_atom": 14, "magnetic_order": "none"}, "notes_on_the_results": {"notes": ["Part of La 5d lies far down, among the s bands, which pull its lower mark down to −7.8 eV, and can pull its centre too, which comes out at −2.92 eV, so neither is given as a value.", "Within 1.5 eV of the Fermi level the density of states, per eV and atom and averaged over about 0.1 eV, is highest (9.16) at the upper end of that range. Within 1.5 eV of the Fermi level it is lowest (0.003) at −1.30 eV."]}, "run_times": {"this_property": ["Our DFT code, r²SCAN+rVV10 single point with density of states (12 atoms, 256 k-points, 1,800-point k-mesh for the density of states): 2.6 min on 16 vCPUs (AMD EPYC)."]}}